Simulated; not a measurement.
{"formula": "Cs2Pb2SeS2", "space_group": "C2/m", "property": "effective masses", "method": {"name": "r²SCAN+rVV10 without spin–orbit coupling or phonons, as the bare bands' conductivity masses, averaged over each edge's carriers at 300 K", "program": "The DFT code and BoltzTraP2 26.3.1", "known_error": "Our tests don't cover masses that fail their checks, or that are from a gap under 0.1 eV."}, "notes": ["The remaining notes are on the crystal's structure and ground state.", "Without spin–orbit coupling, the gap in r²SCAN+rVV10 of a compound of Pb, Bi or Po can be far wider than the real one, as it is in PbTe and Bi₂Te₃.", "With spin–orbit coupling a gap in r²SCAN+rVV10 is usually too narrow, so it needn't be nearer the real one than the gap without."], "caution": "Some of these results are doubtful; see the notes after them.", "values": {"electron_mass_mₑ": null, "hole_mass_mₑ": null}, "structure": {"cell": {"a": 13.824, "b": 4.107, "c": 10.084, "beta": 121.57}, "sites": [["Cs", "4i", 0.443, 0, 0.6654], ["Pb", "4i", 0.231, 0, 0.1272], ["Se", "2a", 0, 0, 0], ["S", "4i", 0.1912, 0, 0.6684]], "relaxed_in": "r²SCAN+rVV10", "starting_structure": "a calculated one from the Alexandria database"}, "ground_state": {"method": "r²SCAN+rVV10", "program": "dft", "energy_above_hull_meV_per_atom": 25, "magnetic_order": "none"}, "notes_on_the_results": {"notes": ["Carrier masses, by BoltzTraP2 on the DFT code's bands in r²SCAN+rVV10 without spin–orbit coupling, whose gap is 1.21 eV. They are averaged over the carriers in all of a band edge's valleys at 300 K, with one relaxation time. Below, k is in the reciprocal axes of the conventional cell. The figures in these notes are only a guide, and aren't given as values.", "Electrons, whose edge lies at Γ: 0.30 mₑ along b, 0.51 at 5° from a and 7.96 at 5° from the normal to the ab plane, with a harmonic mean of 0.55. Their density-of-states mass, with all bands and valleys, is 1.06 mₑ. At the edge's own wavevector, the next band lies 1.64 eV higher. Among the states within 0.1 eV of the edge, that vertical distance falls to about 1.14 eV.", "Holes, whose edge lies at a point near k = (0, 0.1, 0): 0.79 mₑ along b, 1.52 at 15° from a and 2.86 at 15° from the normal to the ab plane, with a harmonic mean of 1.32. Their band comes within 0.02 eV of that edge at Γ, where the gap counts as direct. Their density-of-states mass, with all bands and valleys, is 2.43 mₑ. At the edge's own wavevector, the next band lies 0.27 eV lower. Among the states within 0.1 eV of the edge, that vertical distance falls to zero.", "These masses aren't settled, since they fail our usual checks: an interpolated band edge lies 40 meV from the calculated one."]}, "run_times": {"this_property": ["r²SCAN+rVV10 single point with band energies, 3 runs (7 atoms, 48 k-points): from 13 s (bands at 1 k-point) to 20 s (bands at 65 k-points) on 4 vCPUs (Intel Xeon), summing to 53 s.", "r²SCAN+rVV10 single point with band energies, 7 runs (7 atoms, 48 k-points): from 7 s (bands at 320 k-points) to 26 s (bands at 774 k-points) on 16 vCPUs (Intel Xeon), summing to 1.7 min.", "BoltzTraP2, band interpolation and Boltzmann transport (7 atoms, 3 bands, 652 irreducible k-points): 33 s on 4 vCPUs (Intel Xeon).", "Together these used 33 vCPU-minutes."]}}